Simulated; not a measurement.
{"formula": "Y2SiSe", "space_group": "C2/c", "property": "band gap", "method": {"name": "HSE06, without phonons or spin–orbit coupling", "program": "dft", "known_error": "In our tests HSE06 closed several narrow gaps, of up to 0.3 eV, and an optical one of 0.75 eV. A zero can also be false where the real crystal has a lower symmetry."}, "notes": ["The calculation keeps the crystal's symmetry, so it could miss a gap that needs orbitals or charges to order, or atoms to pair."], "structure": {"cell": {"a": 8.258, "b": 16.439, "c": 7.126, "beta": 124.86}, "sites": [["Y", "8f", 0.2338, 0.0627, 0.2395], ["Y", "8f", 0.2449, 0.1877, 0.7398], ["Si", "4e", 0, 0.1903, 0.25], ["Si", "4e", 0, 0.9347, 0.25], ["Se", "4e", 0, 0.4401, 0.25], ["Se", "4e", 0, 0.6848, 0.25]], "relaxed_in": "r²SCAN", "starting_structure": "a calculated one from the Alexandria database"}, "values": {"band_gap_eV": 0.0}, "ground_state": {"method": "r²SCAN", "program": "dft", "energy_above_hull_meV_per_atom": 19, "band_gap_eV": 0.0, "magnetic_order": "none"}, "notes_on_the_results": {"notes": ["The valence and conduction bands overlap, by at least 0.55 eV.", "The remaining notes are on the crystal's structure and ground state.", "Another structure of this formula, one from Alexandria in space group I4_1/amd, lies 7 meV per atom below the crystal."]}, "run_times": {"this_property": ["HSE06 single point with band energies (16 atoms, 40 k-points, bands at 9 k-points): 59 s on 32 vCPUs (Intel Xeon)."]}}